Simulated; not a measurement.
{"material": "amorphous SiO₂/largely crystalline HfO₂ with an oxide layer of 50% Dy and 50% Zr, at 10.9×10¹⁴ cations/cm²", "family": "thinner and thicker dipole layers between amorphous silica and largely crystalline hafnia", "design": {"dopant": "Dy", "codopant": "Zr", "share": 50, "cations": 12}, "added_cations_1e14_per_cm2": {"Dy": 5.44, "Zr": 5.44}, "method": "Learned potentials made this structure. NEP89 quenched the two films, and PET-MAD relaxed them, and then, with every mass set to 25 u, melted the middle of the stack at 5000 K, held it at 3200 K for 4.5 ps, cooled it to 1400 K in 9 ps and then to 100 K, and relaxed it. r²SCAN in our DFT code at 500 eV (PAW, Γ point, dipole correction) then relaxed it for up to 12 steps, towards 0.12 eV/Å. Atoms tagged 0 stayed where the potentials put them, and those tagged 2 moved as one body. The undoped stacks' and crystalline oxides' values were calculated beforehand in our DFT code, with the same PAW files. A threshold shift is the vacuum step of a blank, which is the same stack with a layer of HfO₂, less this stack's. The learned potential is poor for open 4f shells, so it melted Y in place of Dy, and only the DFT relaxation tells the two apart. There Dy is trivalent, with its 4f electrons held in the core, so their levels are left out of the gap. The blank's layer has as many cations as this one. What HSE06 adds to the blank is taken from a blank with eight. No cell was tested for whether bonds still join the silica to the hafnia.", "check_against_measurements": "At this dose the method failed its check. With La, Al and Y, mean shifts from the blank were 0.37 V off, where predicting no shift gives 0.29, though the three came out in the measured order. From the stack with no layer, which wasn't the check's zero, they were 0.20 V off. The measured values were interpolated or scaled from other doses, and the other elements and quantities are unchecked at this one. Measured with Dy alone, in other stacks: about −0.25 V from a 1 nm cap, of which an unknown share reached the interface (Van Elshocht et al., Journal of Vacuum Science and Technology B 27, 209, 2009). No measured shift was compared for Zr.", "limits": "There is no silicon channel, gate metal or fixed charge, and the layer was put at the interface by hand. The potentials have no explicit long-range electrostatics. PET-MAD's energies favour large dipoles more than r²SCAN's do, so it probably exaggerates differences between layers. The slab's free faces can set its gap. The melt's height is fixed by an assumed volume for each oxide, which the added thickness mostly repeats.", "note": "This is one small glass. Its step scatters from glass to glass by 0.6 to 1.2 V, depending on the layer, so only the mean of many is a prediction. A state's shares are as our DFT code divides it among the atoms, and another division would give other shares.", "caution": "Some of these results are doubtful; see the notes after them.", "zero_of_the_shifts": "The blank only adds HfO₂ to HfO₂, which should shift nothing, yet its vacuum step lies 0.41 ± 0.05 V from that of the stack with no layer, for an unknown cause. So the zero of these shifts is unsure by about that much, and those from the blank were mostly more negative than the measured ones. This layer's mean shift is negative from the blank and positive from the stack with no layer, so the calculation doesn't show which way it moves a threshold.", "threshold_shift_of_all_cells_V": {"mean": -0.297, "standard_error": 0.068, "cells": 128, "mean_from_the_stack_with_no_layer": 0.113}, "r2SCAN": {"vacuum_step_hafnia_less_silica_eV": -1.242, "slab_gap_eV": 4.294, "highest_filled_state_shares": {"O": 0.94, "Si": 0.0, "Hf": 0.02, "Zr": 0.02, "Dy": 0.02}, "lowest_empty_state_shares": {"O": 0.4, "Si": 0.0, "Hf": 0.57, "Zr": 0.02, "Dy": 0.0}, "threshold_shift_V": 0.23, "largest_force_left_eV_per_angstrom": 0.094, "dopants": {"Dy": {"effective_coordination_number": 5.5, "oxygen_bond_angstrom": 2.259, "share_of_its_oxygens_on_Si": 0.46, "share_of_its_oxygens_on_Hf": 0.35}, "Zr": {"effective_coordination_number": 5.85, "oxygen_bond_angstrom": 2.12, "share_of_its_oxygens_on_Si": 0.32, "share_of_its_oxygens_on_Hf": 0.46}}, "Si_O_Si_bridges": 41, "oxygens_on_one_Si": 14, "O_O_bonds": 0}, "structure_from_the_learned_potentials": {"cell_angstrom": [10.5, 10.5, 31.0], "elements": "O O Si O O O O O O Si Si O Si Si Si O O O Si O O O Si O O O Si Si O O Si O O O Si O Si O O Si O O O O O Si O Si O Si Si O O Si Si Si O O O O O Si O O O O Si Si O O O O Hf O O Hf Hf O O Hf O O O Hf O O O O O O O O O Hf O O O Hf Hf O O Hf O Hf O O Hf O Hf O Hf O O O Hf O Hf Hf O O O O O Hf Hf O Hf Hf Hf Hf O O O O O O Hf O O O O Hf O O Zr O O Dy Zr O O O O O Dy O Dy O Zr O O O Zr O Dy O Zr O O O O O Zr Dy Dy O O", "tags": "011110111000001011111011111000010110111000100010011000110110111011010101211221211111222112112222112221111222212121111222221121121111112211222222111111111111111111111111111111111", "positions_angstrom": [[4.499, 5.243, 8.28], [1.762, 2.863, 10.227], [6.134, 1.123, 14.476], [5.614, 2.964, 12.165], [2.278, 8.18, 11.947], [5.368, 9.921, 8.11], [6.246, 0.654, 12.888], [9.632, 0.071, 10.043], [0.268, 6.81, 13.133], [0.792, 3.009, 8.93], [7.914, 2.068, 6.656], [8.447, 5.785, 8.789], [2.76, 0.124, 5.916], [0.438, 2.083, 6.145], [8.015, 6.623, 10.099], [2.792, 8.955, 5.502], [0.519, 4.408, 11.985], [8.67, 8.131, 9.977], [9.957, 5.488, 12.554], [6.503, 5.424, 12.646], [0.908, 8.376, 9.775], [0.823, 3.657, 5.761], [2.482, 8.194, 10.348], [5.882, 1.076, 10.146], [4.151, 4.982, 13.499], [10.478, 1.791, 11.898], [9.098, 8.398, 16.904], [3.788, 9.513, 8.303], [1.086, 4.467, 8.211], [6.609, 2.054, 5.651], [2.963, 7.455, 6.333], [3.492, 6.944, 10.064], [4.731, 3.863, 6.026], [7.973, 1.891, 11.29], [4.775, 5.978, 9.748], [4.02, 1.155, 5.497], [1.181, 2.912, 11.79], [1.401, 9.28, 14.045], [2.72, 7.128, 14.725], [8.201, 5.135, 7.332], [9.337, 1.757, 5.903], [6.716, 5.608, 6.763], [7.772, 7.978, 15.998], [8.079, 3.522, 7.36], [2.84, 0.066, 7.535], [6.01, 0.874, 8.525], [6.328, 6.63, 9.982], [5.057, 2.26, 6.183], [9.622, 5.495, 6.562], [9.431, 1.578, 10.673], [6.403, 1.666, 11.592], [3.342, 8.028, 7.81], [1.396, 0.926, 5.455], [5.08, 5.308, 6.751], [0.929, 8.28, 12.852], [5.23, 4.554, 12.302], [7.493, 1.018, 7.846], [10.231, 9.016, 12.013], [6.557, 10.399, 15.471], [1.676, 6.366, 6.35], [4.607, 4.822, 10.843], [3.988, 6.161, 14.652], [9.795, 2.75, 9.596], [4.261, 6.503, 5.952], [3.339, 9.5, 9.866], [8.852, 6.02, 11.406], [0.707, 5.04, 6.699], [9.99, 9.013, 10.405], [0.707, 1.94, 7.727], [4.586, 1.599, 14.792], [5.08, 1.998, 7.796], [5.338, 7.15, 14.711], [9.041, 4.702, 24.006], [3.738, 7.82, 19.731], [8.707, 9.504, 18.053], [3.79, 2.115, 25.111], [7.29, 2.116, 25.113], [0.246, 5.102, 19.82], [5.539, 6.064, 25.486], [1.995, 9.004, 20.101], [2.042, 10.209, 21.791], [9.012, 7.518, 21.646], [9.075, 4.976, 21.822], [9.027, 8.979, 20.175], [0.286, 8.839, 23.73], [9.042, 3.26, 25.535], [3.789, 8.838, 23.727], [5.618, 2.285, 21.661], [5.517, 7.546, 21.575], [3.794, 6.116, 23.528], [7.257, 2.467, 19.599], [3.823, 9.477, 15.969], [7.284, 8.837, 23.728], [9.034, 9.951, 24.013], [7.288, 6.118, 23.528], [9.035, 0.816, 25.485], [7.271, 10.404, 19.907], [0.295, 6.386, 21.411], [5.537, 9.954, 24.016], [7.294, 3.588, 23.719], [2.039, 3.258, 25.529], [0.243, 1.182, 21.41], [5.507, 10.21, 21.805], [5.549, 3.805, 20.141], [7.303, 5.096, 19.97], [0.29, 6.119, 23.526], [5.542, 4.704, 24.004], [5.538, 0.819, 25.492], [0.286, 7.361, 25.116], [1.984, 2.209, 21.602], [3.788, 7.362, 25.116], [3.841, 10.425, 19.806], [9.034, 8.506, 25.54], [8.971, 4.347, 18.023], [9.033, 3.786, 20.052], [2.016, 4.949, 21.777], [7.271, 6.449, 21.465], [0.288, 2.115, 25.11], [2.038, 6.062, 25.482], [3.792, 3.586, 23.717], [2.038, 0.816, 25.483], [0.286, 0.867, 23.526], [0.294, 4.354, 16.063], [7.28, 1.199, 21.463], [7.284, 7.362, 25.117], [0.184, 2.559, 19.753], [2.022, 3.598, 19.998], [2.038, 9.95, 24.011], [5.508, 9.01, 20.069], [3.757, 6.462, 21.472], [1.966, 6.918, 17.316], [9.022, 10.216, 21.848], [8.983, 2.29, 21.579], [2.035, 7.522, 21.626], [3.796, 0.867, 23.528], [2.038, 8.505, 25.538], [3.8, 1.195, 21.43], [7.153, 4.967, 15.902], [7.285, 0.868, 23.529], [0.29, 3.588, 23.715], [5.535, 8.509, 25.545], [2.042, 4.702, 24.004], [9.038, 6.064, 25.484], [5.54, 3.262, 25.531], [1.943, 8.576, 16.027], [5.369, 7.139, 17.538], [5.365, 1.735, 17.516], [8.858, 3.521, 15.777], [7.141, 0.854, 17.997], [2.234, 2.438, 12.879], [3.869, 2.708, 20.034], [0.186, 10.385, 19.845], [3.979, 5.233, 16.014], [10.404, 9.029, 16.223], [2.66, 0.771, 14.11], [3.876, 5.216, 19.934], [7.296, 5.972, 17.906], [7.01, 2.421, 14.913], [3.737, 5.961, 17.99], [9.108, 4.936, 13.816], [7.281, 7.789, 19.762], [8.803, 1.61, 17.141], [0.432, 5.407, 17.621], [2.061, 9.505, 18.056], [0.352, 0.74, 17.726], [9.42, 6.946, 17.568], [3.539, 0.539, 17.68], [5.552, 4.995, 21.866], [5.684, 9.701, 18.027], [5.461, 4.478, 18.131], [0.268, 7.879, 19.899], [2.221, 1.752, 18.418], [5.674, 8.671, 16.198], [5.357, 3.5, 16.106], [7.452, 6.338, 14.236], [2.21, 4.492, 18.177], [1.901, 0.676, 16.085]]}, "structure_after_r2SCAN": {"cell_angstrom": [10.5, 10.5, 31.0], "elements": "O O Si O O O O O O Si Si O Si Si Si O O O Si O O O Si O O O Si Si O O Si O O O Si O Si O O Si O O O O O Si O Si O Si Si O O Si Si Si O O O O O Si O O O O Si Si O O O O Hf O O Hf Hf O O Hf O O O Hf O O O O O O O O O Hf O O O Hf Hf O O Hf O Hf O O Hf O Hf O Hf O O O Hf O Hf Hf O O O O O Hf Hf O Hf Hf Hf Hf O O O O O O Hf O O O O Hf O O Zr O O Dy Zr O O O O O Dy O Dy O Zr O O O Zr O Dy O Zr O O O O O Zr Dy Dy O O", "tags": "011110111000001011111011111000010110111000100010011000110110111011010101211221211111222112112222112221111222212121111222221121121111112211222222111111111111111111111111111111111", "positions_angstrom": [[4.499, 5.243, 8.28], [1.794, 2.793, 10.186], [6.125, 0.747, 14.367], [5.558, 2.684, 12.106], [2.253, 8.052, 11.879], [5.368, 9.921, 8.11], [6.321, 0.344, 12.779], [9.678, 0.002, 9.967], [0.221, 6.689, 13.077], [0.792, 3.009, 8.93], [7.914, 2.068, 6.656], [8.447, 5.785, 8.789], [2.76, 0.124, 5.916], [0.438, 2.083, 6.145], [7.999, 6.565, 10.118], [2.792, 8.955, 5.502], [0.554, 4.315, 11.902], [8.657, 8.071, 9.994], [9.962, 5.341, 12.503], [6.489, 5.094, 12.506], [0.912, 8.293, 9.702], [0.823, 3.657, 5.761], [2.483, 8.114, 10.291], [5.902, 0.955, 10.126], [4.095, 4.665, 13.339], [10.532, 1.683, 11.843], [9.049, 7.976, 16.684], [3.788, 9.513, 8.303], [1.086, 4.467, 8.211], [6.609, 2.054, 5.651], [2.963, 7.455, 6.333], [3.531, 6.885, 10.065], [4.731, 3.863, 6.026], [8.011, 1.736, 11.283], [4.786, 5.897, 9.761], [4.02, 1.155, 5.497], [1.228, 2.818, 11.752], [1.395, 9.082, 13.983], [2.648, 6.779, 14.543], [8.201, 5.135, 7.332], [9.337, 1.757, 5.903], [6.716, 5.608, 6.763], [7.7, 7.616, 15.793], [8.079, 3.522, 7.36], [2.84, 0.066, 7.535], [6.01, 0.874, 8.525], [6.322, 6.553, 10.03], [5.057, 2.26, 6.183], [9.622, 5.495, 6.562], [9.468, 1.491, 10.631], [6.45, 1.452, 11.573], [3.342, 8.028, 7.81], [1.396, 0.926, 5.455], [5.08, 5.308, 6.751], [0.903, 8.136, 12.773], [5.19, 4.269, 12.176], [7.493, 1.018, 7.846], [10.25, 8.939, 11.946], [6.532, 10.045, 15.392], [1.676, 6.366, 6.35], [4.59, 4.636, 10.732], [3.92, 5.818, 14.492], [9.8, 2.718, 9.6], [4.261, 6.503, 5.952], [3.321, 9.455, 9.862], [8.819, 5.921, 11.411], [0.707, 5.04, 6.699], [10.003, 8.94, 10.342], [0.707, 1.94, 7.727], [4.569, 1.209, 14.625], [5.08, 1.998, 7.796], [5.264, 6.801, 14.537], [8.973, 4.178, 23.767], [3.658, 7.313, 19.476], [8.653, 9.056, 17.847], [3.721, 1.591, 24.872], [7.221, 1.592, 24.874], [0.197, 4.576, 19.585], [5.47, 5.54, 25.247], [1.916, 8.508, 19.872], [1.972, 9.701, 21.566], [8.953, 7.012, 21.408], [9.02, 4.468, 21.587], [8.97, 8.479, 19.944], [0.217, 8.314, 23.491], [8.974, 2.736, 25.296], [3.721, 8.314, 23.488], [5.568, 1.784, 21.439], [5.444, 7.043, 21.327], [3.725, 5.592, 23.288], [7.205, 1.992, 19.369], [3.763, 9.107, 15.821], [7.215, 8.313, 23.489], [8.966, 9.426, 23.774], [7.219, 5.594, 23.288], [8.966, 0.292, 25.246], [7.201, 9.919, 19.671], [0.247, 5.865, 21.176], [5.469, 9.43, 23.777], [7.226, 3.064, 23.48], [1.97, 2.733, 25.29], [0.173, 0.681, 21.183], [5.448, 9.702, 21.576], [5.497, 3.319, 19.911], [7.252, 4.617, 19.749], [0.221, 5.594, 23.287], [5.474, 4.18, 23.765], [5.47, 0.295, 25.253], [0.218, 6.837, 24.877], [1.908, 1.703, 21.346], [3.72, 6.838, 24.877], [3.771, 9.932, 19.604], [8.965, 7.982, 25.301], [8.904, 3.917, 17.794], [8.964, 3.292, 19.818], [1.958, 4.456, 21.555], [7.206, 5.958, 21.24], [0.219, 1.591, 24.87], [1.969, 5.538, 25.243], [3.723, 3.062, 23.478], [1.969, 0.291, 25.244], [0.217, 0.343, 23.287], [0.29, 3.877, 15.897], [7.221, 0.699, 21.231], [7.216, 6.838, 24.878], [0.07, 2.023, 19.479], [1.961, 3.032, 19.685], [1.969, 9.425, 23.772], [5.444, 8.522, 19.839], [3.679, 5.951, 21.247], [1.912, 6.498, 17.136], [8.953, 9.711, 21.613], [8.921, 1.797, 21.355], [1.968, 7.028, 21.388], [3.727, 0.343, 23.289], [1.969, 7.981, 25.299], [3.742, 0.706, 21.211], [7.08, 4.58, 15.707], [7.217, 0.344, 23.29], [0.221, 3.063, 23.476], [5.466, 7.985, 25.306], [1.973, 4.177, 23.765], [8.97, 5.54, 25.245], [5.472, 2.738, 25.292], [1.893, 8.174, 15.883], [5.328, 6.737, 17.348], [5.288, 1.336, 17.332], [8.806, 3.122, 15.646], [7.076, 0.412, 17.759], [2.256, 2.319, 12.85], [3.837, 2.215, 19.825], [0.135, 9.872, 19.63], [3.928, 4.879, 15.838], [10.36, 8.619, 16.022], [2.588, 0.552, 14.006], [3.836, 4.717, 19.717], [7.237, 5.548, 17.717], [6.974, 2.052, 14.797], [3.684, 5.558, 17.824], [9.142, 4.702, 13.736], [7.221, 7.303, 19.528], [8.746, 1.185, 16.954], [0.391, 4.979, 17.42], [1.994, 9.095, 17.847], [0.293, 0.338, 17.567], [9.357, 6.503, 17.303], [3.504, 0.131, 17.512], [5.5, 4.489, 21.64], [5.58, 9.292, 17.836], [5.423, 4.062, 17.921], [0.204, 7.357, 19.653], [2.152, 1.324, 18.324], [5.602, 8.273, 16.023], [5.294, 3.138, 15.91], [7.417, 5.992, 14.103], [2.179, 4.063, 17.949], [1.91, 0.424, 15.989]]}, "notes_on_the_results": {"known_limit": "Where our DFT code holds a lanthanide's 4f shell in the core, it uses pslibrary's PAW files with an added f projector. That projector was set by agreement with VASP, so a repeat in VASP isn't wholly independent. "}, "run_times": ["melt and quench of 2 cells with the learned potential PET-MAD, 64 runs (177 atoms): 2,281 to 5,021 s each on 4 vCPUs (AMD EPYC, Intel Xeon).", "r²SCAN relaxation in our DFT code, 128 runs (177 atoms): 111 to 1,542 s each on 16 vCPUs (AMD EPYC, Intel Xeon).", "HSE06 single point in our DFT code, 4 runs (177 atoms): 526 to 774 s each on 16 vCPUs (AMD EPYC)."]}